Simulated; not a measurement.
{"formula": "VFeCoSn", "space_group": "F-43m", "property": "orbital make-up of the electronic states", "method": {"name": "r²SCAN, with Löwdin's projections of the states", "program": "our DFT code", "known_error": "In our tests on 61 crystals, our DFT code and VASP agreed within 0.05 eV on a centre and 1 point on a share nine times in ten, but another choice of orbitals often changes a share by 10 to 60% of itself, and typically moves a centre by 0.1 eV, or by 0.3 for an early metal's d and 0.7 for a metal's p."}, "notes": ["Our DFT code projects the states on free atoms' orbitals, made orthogonal by Löwdin's method, and our own script averages over energy, so counts and shares are approximate.", "A shell's centre is the mean energy of the middle 80% of its filled states, over all its element's atoms, and its marks are the means around their 10% and 90% points. Its count includes its share of the bonds, so a formally empty shell has one too.", "Energies are from the Fermi level, and states are counted down to −12 eV, or −17 for V 3d, Sn 5s and Sn 5p. A shell may have gaps between its marks, so its centre is a mean and needn't be a level. Weight in a distant band can pull a mark far out, and the centre too.", "Densities of states are of both spins, and are converged to about 5%, except beside narrow peaks and in dips. Those at the Fermi level are averaged over about 0.1 eV, so beside a steep edge they take in its tail.", "The rest of the states lies in shells that aren't named, such as most elements' outer s, or in no orbital, as between the atoms. Most metals' empty p shells aren't projected on, so their neighbours' counts and shares take in part of that weight.", "These states are calculated without spin–orbit coupling, which would split Sn 5p.", "The remaining notes are on the crystal's structure and ground state.", "r²SCAN puts the magnetic metals Cr, Fe and Co too low in energy beside many of their compounds, so one that has been made can seem unstable, most of all where that element is among its competing phases. r²SCAN puts grey tin, the reference for Sn, about 0.1 eV per atom too far below white tin, the metal (against the real difference in Mehl et al., arXiv:2010.07168). So a metal's formation energy can be about 0.1 eV too high for each Sn atom, as our fit to measured intermetallics also finds, with a wide scatter. That changes its energy above the hull only where elemental Sn is a competing phase.", "r²SCAN can give a metal moments that are too large, or that the real one lacks, and can choose the wrong order."], "caution": "The crystal's structure or ground state is in some doubt; see the notes after the results.", "structure": {"cell": {"a": 5.997}, "sites": [["V", "4a", 0, 0, 0], ["Fe", "4c", 0.25, 0.25, 0.25], ["Co", "4d", 0.75, 0.75, 0.75], ["Sn", "4b", 0.5, 0.5, 0.5]], "relaxed_in": "r²SCAN", "starting_structure": "a calculated one from the Alexandria database"}, "values": {"filled_shells": {"V 3d": {"electrons_per_atom": 3.9, "centre_eV": -2.28, "lower_mark_eV": -4.5, "upper_mark_eV": -0.6}, "Fe 3d": {"electrons_per_atom": 7.0, "centre_eV": -2.0, "lower_mark_eV": -3.9, "upper_mark_eV": -0.4}, "Co 3d": {"electrons_per_atom": 7.9, "centre_eV": -2.15, "lower_mark_eV": -3.9, "upper_mark_eV": -0.6}, "Sn 5s": {"electrons_per_atom": 1.3, "centre_eV": -9.02, "lower_mark_eV": -10.4, "upper_mark_eV": -5.4}, "Sn 5p": {"electrons_per_atom": 3.3, "centre_eV": -4.23, "lower_mark_eV": -6.2, "upper_mark_eV": -1.6}}, "states_at_the_fermi_level_per_eV_per_atom": 0.47, "mean_states_per_eV_per_atom_in_ranges_from_the_fermi_level": {"−1.5 to 0 eV": 0.99, "−0.3 to 0 eV": 1.0, "0 to 0.3 eV": 0.27, "0 to 1.5 eV": 1.13}, "shares_at_the_fermi_level_percent": {"Fe 3d": 34, "V 3d": 31, "Co 3d": 25, "Sn 5p": 4, "the rest": 6}, "states_at_the_fermi_level_per_eV_per_atom_of_its_element": {"V 3d": 0.57, "Fe 3d": 0.62, "Co 3d": 0.47, "Sn 5s": 0.005, "Sn 5p": 0.082}}, "ground_state": {"method": "r²SCAN", "program": "our DFT code", "energy_above_hull_meV_per_atom": 186, "magnetic_order": "ferrimagnetic", "kind_of_order_is_decided_in_this_method": false}, "notes_on_the_results": {"notes": ["Within 1.5 eV of the Fermi level the density of states, per eV and atom and averaged over about 0.1 eV, is highest (2.11) at +0.90 eV. Within 1.5 eV of the Fermi level it is lowest (0.23) at +0.20 eV.", "The remaining notes are on the crystal's structure and ground state.", "The magnetic order is undecided, since the lowest states are too close to rank with confidence."]}, "run_times": {"this_property": ["Our DFT code, r²SCAN single point with density of states (4 atoms, 10×10×10 k-mesh, 19×19×19 k-mesh for the density of states, spin-polarised): 53 s on 4 vCPUs (AMD EPYC)."]}}